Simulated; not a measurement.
{"formula": "Zr2Ta3Ga4", "space_group": "P2_1/c", "property": "electric field gradients and quadrupole couplings", "method": {"name": "r²SCAN", "program": "dft", "known_error": "In our tests on 74 crystals, 83 quadrupole couplings of various elements lay typically 10% from the measured ones, and within 25% four times in five, though small ones can be far off."}, "notes": ["The gradients are for atoms at rest. Vzz is the tensor's principal value of largest size. A coupling is the size of eQVzz/h, for the isotope's tabulated quadrupole moment Q (Stone, IAEA, INDC(NDS)-0833, 2021). A site's number counts its element's sites in the structure's order.", "Spin–orbit coupling is left out, which can move the gradients at and beside Ta. In our tests it moved some heavy elements' by next to nothing, and Bi's in Bi₂Se₃ by over half."], "caution": "Some of these results are doubtful; see the notes after them.", "structure": {"cell": {"a": 7.034, "b": 7.018, "c": 6.838, "beta": 109.83}, "sites": [["Zr", "4e", 0.3119, 0.1658, 0.4353], ["Ta", "2a", 0, 0, 0], ["Ta", "4e", 0.2451, 0.6867, 0.2552], ["Ga", "4e", 0.0197, 0.1274, 0.6339], ["Ga", "4e", 0.425, 0.5316, 0.6446]], "relaxed_in": "r²SCAN", "starting_structure": "a guess, made by putting other elements into another crystal's structure, and relaxing or resizing it with learned potentials"}, "values": {"sites": {"Zr": {"Vzz_1e21_V_per_m2": -3.46, "asymmetry": 0.76, "isotope": "91Zr", "quadrupole_coupling_size_MHz": 14.7, "highest_NQR_line_MHz": 4.05}, "Ta1": {"Vzz_1e21_V_per_m2": 13.7, "asymmetry": 0.87, "isotope": "181Ta", "quadrupole_coupling_size_MHz": 1053, "highest_NQR_line_MHz": 207}, "Ta2": {"Vzz_1e21_V_per_m2": 7.45, "asymmetry": 0.65, "isotope": "181Ta", "quadrupole_coupling_size_MHz": 571, "highest_NQR_line_MHz": 117}, "Ga1": {"Vzz_1e21_V_per_m2": 4.95, "asymmetry": 0.53, "Vzz_axis": "at 36° to its shortest bond (to Ga)", "isotope": "69Ga", "quadrupole_coupling_size_MHz": 20.5, "highest_NQR_line_MHz": 10.7}, "Ga2": {"Vzz_1e21_V_per_m2": -5.22, "asymmetry": 0.11, "Vzz_axis": "towards a neighbouring Ta", "isotope": "69Ga", "quadrupole_coupling_size_MHz": 21.6, "highest_NQR_line_MHz": 10.8}}}, "ground_state": {"method": "r²SCAN", "program": "dft", "energy_above_hull_meV_per_atom": 0, "magnetic_order": "none"}, "notes_on_the_results": {"notes": ["By Löwdin's projections, Ga1's p orbital along the axis of Vzz holds 0.81 electrons, and the two across it 0.89 each on average; Ga2's p orbital along the axis of Vzz holds 0.91 electrons, and the two across it 0.84 each on average. These counts move charge from anions to cations, so they compare only between sites with like neighbours, and to about 0.03 electron. In our tests an imbalance of under 0.2 electron followed the gradient poorly.", "At Zr, Ta1 and Ta2, a coarser mesh of k-points may change the gradient by up to a quarter, or by 0.04 × 10²¹ V/m² where it is small.", "Where the asymmetry is near 1, Vzz's sign and axis say little."]}, "run_times": {"this_property": ["r²SCAN single point with electric field gradients, 2 runs (18 atoms): 25 s (280 k-points) and 47 s (576 k-points) on 16 vCPUs (AMD EPYC).", "r²SCAN single point (18 atoms, 280 k-points): 38 s on 16 vCPUs (AMD EPYC).", "Together these used 29 vCPU-minutes."]}}